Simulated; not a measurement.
{"formula": "Sr2PdRhN2", "space_group": "Pmmm", "property": "plasma frequency and Fermi velocity", "method": {"name": "r²SCAN", "program": "The DFT code and BoltzTraP2 26.3.1", "known_error": "In our tests on 28 metals, its plasma frequencies missed the measured ones by 13% in the median and were mostly too high, most of all in the magnets Fe and FeSn, at 1.7 and 2.6 times the measured."}, "notes": ["BoltzTraP2 interpolated the bands from 304 irreducible k-points. The sums over the Fermi surface are at 300 K, without spin–orbit coupling. The plasma frequency is Drude's, unscreened. All electrons are taken to have one mean free path λ, which isn't calculated. Correlations that make electrons heavier are left out."], "structure": {"cell": {"a": 3.759, "b": 3.873, "c": 7.657}, "sites": [["Sr", "2q", 0, 0, 0.2505], ["Pd", "1f", 0.5, 0.5, 0], ["Rh", "1h", 0.5, 0.5, 0.5], ["N", "1b", 0.5, 0, 0], ["N", "1g", 0, 0.5, 0.5]], "relaxed_in": "r²SCAN", "starting_structure": "a calculated one from the Open Quantum Materials Database"}, "values": {"plasma_frequency_eV": 4.73, "rms_fermi_velocity_1e5_m_per_s": 6.62, "resistivity_times_mean_free_path_1e-16_ohm_m2": 15.0, "lowest_plasma_frequency_eV": 1.3, "highest_plasma_frequency_eV": 6.11, "resistivity_times_mean_free_path_along_best_axis_1e-16_ohm_m2": 10.1, "resistivity_times_mean_free_path_along_worst_axis_1e-16_ohm_m2": 186}, "ground_state": {"method": "r²SCAN", "program": "dft", "energy_above_hull_meV_per_atom": 30, "magnetic_order": "none"}, "notes_on_the_results": {"notes": ["The plasma frequency is 6.11 eV along a, 5.29 along b and 1.30 along c, with a root mean square of 4.73. On their own k-mesh, these sums have 0.36 states per eV and atom at the Fermi level.", "The resistivity times λ is 10.1 × 10⁻¹⁶ Ω m² along b, 10.4 along a and 186 along c, with a harmonic mean of 15.0."]}, "run_times": {"this_property": ["r²SCAN single point with band energies (6 atoms, 384 k-points, bands at 125 k-points): 14 s on 4 vCPUs (AMD EPYC).", "r²SCAN single point with band energies, 2 runs (6 atoms, 384 k-points): 8 s (bands at 304 k-points) and 10 s (bands at 320 k-points) on 16 vCPUs (AMD EPYC).", "BoltzTraP2, band interpolation and Boltzmann transport, 2 runs (6 atoms, 5 bands): 6 s (125 irreducible k-points) and 7 s (304 irreducible k-points) on 4 vCPUs (Intel Xeon).", "Together these used 6.6 vCPU-minutes."]}}